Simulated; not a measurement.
{"formula": "Fe2Mo2O7(SeO3)2·H2O", "space_group": "C2/c", "property": "band gap", "method": {"name": "HSE06, without phonons or spin–orbit coupling", "program": "dft", "known_error": "In our tests on 44 magnetic insulators of 3d metals, HSE06 missed the measured gap, mostly an edge of absorption, by 0.7 eV on average, and was usually too wide."}, "notes": ["Whether the gap is direct is judged in the zone of the magnetic cell, which is twice as large as the crystal's primitive cell and folds its bands.", "Excitations within a partly filled d shell can absorb light far below this gap.", "The remaining notes are on the crystal's structure and ground state.", "r²SCAN+U can choose the wrong magnetic order, or give one to a crystal that really has none."], "structure": {"cell": {"a": 19.921, "b": 5.473, "c": 13.501, "beta": 132.24}, "sites": [["Fe", "8f", 0.2322, 0.1498, 0.3739], ["Mo", "8f", 0.1045, 0.1411, 0.9126], ["H", "8f", 0.0319, 0.2853, 0.2345], ["Se", "8f", 0.1234, 0.3511, 0.6738], ["O", "4e", 0, 0.1797, 0.25], ["O", "4e", 0, 0.7107, 0.25], ["O", "8f", 0.065, 0.0655, 0.987], ["O", "8f", 0.1322, 0.3903, 0.2517], ["O", "8f", 0.1417, 0.1283, 0.7817], ["O", "8f", 0.1688, 0.4024, 0.9978], ["O", "8f", 0.1891, 0.1083, 0.4769], ["O", "8f", 0.2252, 0.3282, 0.7187]], "relaxed_in": "r²SCAN+U (U = 2.5 eV on Fe and 2.7 eV on Mo)", "starting_structure": "a calculated one from the Materials Project"}, "values": {"band_gap_eV": 3.55, "gap_type": "indirect, but nearly direct", "least_direct_gap_eV": 3.56, "sizes_of_the_largest_moments_within_atomic_spheres_μB": {"Fe": 4.01, "O": 0.11}}, "ground_state": {"method": "r²SCAN+U", "program": "dft", "energy_above_hull_meV_per_atom": 0, "band_gap_eV": 2.62, "magnetic_order": "antiferromagnetic"}, "run_times": {"this_property": ["HSE06 single point with band energies (88 atoms, 8 k-points, bands at 3 k-points, spin-polarised): 3.2 min on 32 vCPUs (AMD EPYC)."]}}